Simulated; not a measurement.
{"material": "amorphous B₅₄Al₂₈Mg₁₃Si₅ oxynitride with 25% N", "nominal_atomic_percent": {"Al": 12.19, "B": 23.5, "Mg": 5.66, "N": 14.12, "O": 42.36, "Si": 2.18}, "how_its_cells_were_made": "The learned potential PET-MAD-S 1.6 cooled 6 melts of about 100 atoms (starting temperature 3000 to 4100 K) at 84 to 110 K/ps, with its pressure corrected to DFT's, to 45% of their starting temperature, and then to 300 K in a few ps. VASP, in r²SCAN+rVV10 without spin, then relaxed each glass's atoms and volume at 0 K. Springs kept the hot anions from pairing. So fast a quench leaves more disorder than a real glass has, and the composition may really crystallise or unmix.", "caution": "Some of these results are doubtful; see the notes after them.", "cells": 6, "density": {"method": "The volume that VASP's r²SCAN+rVV10 gave after the learned potential's quench.", "known_error": "It was 4% from the measured density (root mean square) in 45 oxide glasses and dense films.", "g_per_cm3": 2.52}, "thermal_conductivity": {"method": "Calculated by the harmonic theory of Allen and Feldman, in r²SCAN+rVV10 without spin, by our plane-wave PAW DFT code. That relaxed each cell's atoms again at its volume, to 0.003 eV/Å, and found its force constants by perturbation theory, at 500 eV and Γ. They were interpolated to 4×4×4 wavevectors, with the long-ranged forces of the Born charges. A mode's diffusivity sums its couplings to the others by the heat flux, and we gave that sum's delta function a Gaussian's standard deviation of 1.7 to 1.8 meV, which is four spacings of the lower half of the modes. The modes have Bose–Einstein statistics, and the structure is frozen at every temperature. Anharmonicity, the long free paths of sound waves, any electrons' heat and a film's interfaces are left out.", "known_error": "It usually reads low, and it failed its check on films. For about 55 bulk oxide glasses at room temperature, it gave a median 0.8 of the measured value, and 0.65 to 1.1 for eight in ten. About a quarter of those were measured as diffusivities, which we multiplied by our own heat capacities. For 19 oxide and nitride films the median was 0.8 too, but that range was 0.5 to 1.6, and it predicted the changes between one laboratory's films no better than assuming none. In–Zn and In–Ga–Zn oxides read 0.45 to 0.75, and no oxide of Hf or Zr could be checked. Other temperatures are nearly unchecked, and the cold values can be much lower still, as Si₃N₄'s was at 100 K.", "numerical_tests": "In tests on three to fourteen oxide cells each, other k-points, a higher cutoff or HSE06 moved the value at 300 K by under 2%. Twice the atoms moved Al₂O₃'s by 2%, and SiO₂'s by −1 ± 8%. VASP's force constants, with our own sum, agreed within 3% in two cells.", "cautions": ["Some of these results are doubtful; see the notes after them."], "at_300_k_w_per_m_k": 0.956, "its_standard_error_over_the_cells": 0.02, "by_cell_at_300_k_w_per_m_k": {"1": 0.964, "2": 0.919, "3": 1.0, "4": 0.933, "5": 1.01, "6": 0.908}, "thermal_diffusivity_at_300_k_mm2_per_s": 0.449, "by_temperature_w_per_m_k": {"100 K": 0.432, "150 K": 0.63, "200 K": 0.773, "250 K": 0.877, "300 K": 0.956, "400 K": 1.06, "500 K": 1.13, "600 K": 1.18}, "notes_on_the_results": {"cautions": ["In cells 1 and 6, some interpolated modes away from Γ are imaginary, and are left out."]}}, "minimum_thermal_conductivity": {"method": "Cahill and Pohl's formula, for comparison, with the speeds of sound from Voigt's averages of VASP's r²SCAN+rVV10 elastic constants. For those a learned potential proposed how the ions follow a strain.", "known_error": "For about 75 oxides and nitrides, the value at 300 K was a median 1.0 times the measured one, and 0.7 to 1.6 for eight in ten. Such cells' Young's moduli average about a fifth under the measured ones, so the speeds are probably a tenth low.", "longitudinal_and_transverse_speeds_km_per_s": [6.73, 3.65], "at_300_k_w_per_m_k": 1.3, "at_high_temperature_w_per_m_k": 1.6}, "thermodynamics": {"method": "Our harmonic sums over the same r²SCAN+rVV10 modes of our DFT code, at constant volume.", "known_error": "They weren't checked against measurements. They leave out anharmonicity, expansion, the glass transition and the configurational entropy.", "heat_capacity_j_per_g_k": {"100 K": 0.268, "150 K": 0.442, "200 K": 0.597, "250 K": 0.73, "300 K": 0.843, "400 K": 1.02, "500 K": 1.14, "600 K": 1.22}, "vibrational_entropy_at_300_k_j_per_k_and_mole_of_atoms": 12.2, "zero_point_energy_mev_per_atom": 114.0}, "vibrations": {"method": "Our sums over the same harmonic r²SCAN+rVV10 modes and Allen–Feldman diffusivities of our DFT code, with the cells pooled. A participation ratio is 1 where all atoms share a mode's energy equally.", "known_error": "They weren't checked against measurements. In four cells of various glasses, VASP's wavenumbers agreed within about 5 cm⁻¹ (root mean square). So small a cell describes the lowest band poorly, and overstates a localised mode's participation ratio.", "columns": ["per cent of the modes", "their mean diffusivity in mm²/s", "per cent of the conductivity at 300 K", "their mean participation ratio at Γ", "per cent of the infrared intensity at Γ, by the Born charges of every cell"], "by_wavenumber_per_cm": {"0 to 100": [3.4, 0.971, 13.0, 0.35, 0.2], "100 to 200": [10.9, 0.633, 26.1, 0.4, 1.1], "200 to 300": [12.0, 0.533, 22.6, 0.4, 2.3], "300 to 400": [10.4, 0.456, 15.1, 0.41, 3.8], "400 to 500": [9.4, 0.363, 9.4, 0.39, 4.7], "500 to 600": [8.8, 0.282, 5.7, 0.37, 5.8], "600 to 700": [9.6, 0.207, 3.7, 0.32, 7.0], "700 to 800": [8.5, 0.173, 2.2, 0.27, 7.1], "800 to 900": [4.6, 0.133, 0.7, 0.18, 5.3], "900 to 1000": [4.2, 0.103, 0.4, 0.15, 5.9], "1000 to 1100": [3.3, 0.077, 0.2, 0.11, 6.4], "1100 to 1200": [3.0, 0.128, 0.2, 0.12, 8.8], "1200 to 1300": [3.9, 0.189, 0.3, 0.12, 14.8], "1300 to 1400": [4.2, 0.232, 0.2, 0.13, 12.8], "1400 to 1500": [2.7, 0.25, 0.1, 0.09, 9.3], "1500 to 1600": [0.7, 0.148, 0.0, 0.05, 2.2], "1600 to 1700": [0.1, 0.087, 0.0, 0.03, 0.3], "1900 to 2000": [0.2, 0.057, 0.0, 0.02, 1.5], "2000 to 2100": [0.1, 0.024, 0.0, 0.02, 0.3]}}, "dielectric_response": {"method": "Perturbation theory in r²SCAN+rVV10 by our DFT code, on a shifted 2×2×2 mesh, with the ions' part from the harmonic modes at Γ. One soft mode can dominate that part in a cell, so these are medians over every cell.", "known_error": "These weren't themselves checked against measurements. In 356 oxide cells both constants were a median 2% above those of a method in VASP, whose static constant erred by about 25% against measured oxides. That one was 1.6 to 1.8 times too high for five of nine films with much La or Zr, and only 0.4 to 0.6 of the four highest measured constants, those of Nb₂O₅, SrTa₂O₆, LaLuO₃ and a bismuth borate.", "electronic_dielectric_constant": 2.78, "static_dielectric_constant": 7.08, "mean_born_charges_e": {"Al": 2.76, "B": 2.07, "Mg": 2.12, "N": -1.99, "O": -1.72, "Si": 3.15}}, "notes_on_the_results": {"caution": ["In these cells, as last relaxed in r²SCAN+rVV10 by our DFT code, boron has only two neighbours within 2 Å at 6 of 142 sites. The learned potential's fast quench often leaves such atoms, which a real glass needn't have. In r²SCAN+rVV10, cells with them typically have a harmonic mode at 1,800 to 2,100 cm⁻¹, which cells without them lack."]}, "run_times": ["r²SCAN+rVV10 relaxation, perturbation theory with a field and Allen–Feldman sums in our DFT code, 6 runs (99 to 101 atoms): 309 to 445 s each on 16 vCPUs (AMD EPYC)."]}